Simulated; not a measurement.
{"formula": "SrNi(PO4)2", "space_group": "C2/m", "property": "refractive index and optical absorption", "method": {"name": "r²SCAN+U by independent particles, moved to HSE06's gap, without excitons, local fields, phonons or spin–orbit coupling", "program": "dft"}, "notes": ["The onsets share the error of HSE06's gap. In our tests on eight compounds of Cr, Fe, Co or Ni without moments, HSE06's gap was always wider than the measured one, by 0.5 to 2.3 eV, about as much as it lay above plain r²SCAN's.", "The remaining notes are on the crystal's structure and ground state.", "In a compound of low-spin Fe, Co or Ni without moments, the gap in r²SCAN+U can be too wide as well as too narrow."], "caution": "Some of these results are doubtful; see the notes after them.", "structure": {"cell": {"a": 7.732, "b": 5.091, "c": 7.264, "beta": 94.49}, "sites": [["Sr", "2a", 0, 0, 0], ["Ni", "2c", 0, 0, 0.5], ["P", "4i", 0.3699, 0, 0.6989], ["O", "4i", 0.2366, 0, 0.5337], ["O", "4i", 0.3111, 0, 0.8927], ["O", "8j", 0.0118, 0.2512, 0.3124]], "relaxed_in": "r²SCAN+U (U = 2.4 eV on Ni)", "starting_structure": "a calculated one from the Alexandria database"}, "values": {"refractive_index_at_long_wavelengths": 2.14, "electronic_permittivity": 4.58, "refractive_index_at_589_nm": 2.41, "refractive_index_at_589_nm_by_polarisation": {"at 36° from a": 2.18, "at 31° from c": 2.48, "along b": 2.55}, "birefringence_at_long_wavelengths": 0.189, "birefringence_at_589_nm": 0.377, "abbe_number": null, "onset_of_direct_absorption_at_1_per_μm_eV": 2.52, "onset_above_band_gap_eV": 0.43, "onset_of_direct_absorption_at_10_per_μm_eV": 2.63, "direct_absorption_at_589_nm_per_μm": 0, "efficiency_of_an_ideal_solar_cell_0.5_μm_thick_by_direct_absorption_percent": 10.4}, "ground_state": {"method": "r²SCAN+U", "program": "dft", "energy_above_hull_meV_per_atom": 136, "magnetic_order": "none"}, "notes_on_the_results": {"notes": ["The shift to HSE06's gap, of 1.17 eV, is probably set by d or f levels. It would then be false for the other transitions, and this spectrum far from the real one.", "Every transition is moved up by 1.17 eV, which makes the least direct gap 2.38 eV, as in HSE06. The band gap in HSE06 is 2.09 eV, and without phonons nothing is absorbed between the two.", "The transition across r²SCAN+U's least direct gap, at Γ, is forbidden or nearly so: its Kane energy 2|p|²/m is under 0.01 eV. No transition at that point up to 3.0 eV higher has a mean Kane energy of 1 eV.", "Some polarisation reaches 1 per μm at 2.48 eV, and at 2.65 eV all of them do, a spread of 0.17 eV. The first polarisation lies along b and the last at 42° from c, 90° apart.", "Up to 9 eV, the mean ε₂, smoothed, has peaks of 6.6 at 3.5 eV, 2.1 at 5.4 eV, 0.83 at 8.2 eV and 0.84 at 8.6 eV.", "The mean index rises by 0.5834 from 656 to 486 nm, for an Abbe number of 2.4, which doesn't count, since the crystal absorbs at or near those wavelengths.", "Sunlight (AM1.5G) offers 12.7 mA/cm² above the band gap of 2.09 eV, of which a film 500 nm thick on a mirror, with no reflection at its front, absorbs 6.4 by direct transitions. With only the radiative loss of a perfect absorber with that gap, a film's efficiency would be 10.4%.", "If this gap lies between the filled and the empty d levels of Ni, HSE06 may overstate it, since in pyrite it sets such levels over 1 eV farther apart than GW does (Zhang and Jiang, 2021, Front. Chem. 9, 747972). The onsets would then be too high, and the index too low."], "on_the_method": {"known_error": "In our test on pyrite, in which so large a shift was set by d levels, this method put the edge of absorption over 1 eV too high."}}, "run_times": {"this_property": ["HSE06 single point with band energies (12 atoms, 108 k-points, bands at 5 k-points): 24 s on 16 vCPUs (AMD EPYC).", "r²SCAN+U single point with independent-particle optics, 2 runs (12 atoms, 288 k-points): 37 s (1 k-point for the optics, 26 empty bands) and 6.0 min (43 empty bands) on 4 vCPUs (AMD EPYC).", "Together these used 33 vCPU-minutes."]}}